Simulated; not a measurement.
{"formula": "AgPtAuF6", "space_group": "P-31c", "property": "elastic stiffness", "method": {"name": "r²SCAN, from the stresses under small strains with the atoms relaxed, at 0 K", "program": "dft", "known_error": "In our tests of r²SCAN on semiconductors and insulators without moments, the bulk modulus was typically 6% from the measured one (167 crystals), and the shear modulus 4%, mostly too high (57)."}, "notes": ["The values leave out spin–orbit coupling.", "The remaining notes are on the crystal's structure and ground state.", "r²SCAN puts Cu's and Ag's filled d levels too high, so such a compound's gap is typically 1 to 2 eV too narrow, and can close.", "With spin–orbit coupling a gap in r²SCAN is usually too narrow, so it needn't be nearer the real one than the gap without."], "caution": "Some of these results are doubtful; see the notes after them.", "structure": {"cell": {"a": 6.089, "c": 8.23}, "sites": [["Ag", "2c", "1/3", "2/3", 0.25], ["Pt", "2d", "2/3", "1/3", 0.25], ["Au", "2b", 0, 0, 0], ["F", "12i", 0.0604, 0.3932, 0.6245]], "relaxed_in": "r²SCAN", "starting_structure": "a calculated one from the Alexandria database"}, "values": {"bulk_modulus_GPa": null, "shear_modulus_GPa": null, "young_modulus_GPa": null, "poisson_ratio": null, "elastically_stable": null, "elastic_constants_GPa": null, "density_g_per_cm3": 7.72}, "ground_state": {"method": "r²SCAN", "program": "dft", "energy_above_hull_meV_per_atom": 93, "magnetic_order": "none"}, "notes_on_the_results": {"notes": ["A strain of about 1% moves atoms by up to 0.47 Å, and that cell ends about 10 meV per atom below the relaxed crystal. So the crystal is unstable, or only a small barrier keeps it from a lower structure, and there are no reliable elastic constants. Atoms of the site F move furthest, one of them roughly along b, under the strain ε₃ = +1%, ε₅ = −1.5% (x along a and y in the plane of a and b).", "A linear fit to the stresses all the same gives, in GPa, C₁₁ = 210, C₁₂ = 177, C₁₃ = −26.3, C₃₃ = −19.8, C₄₄ = 6.7, C₁₅ = −1.9 (atoms relaxed under strains of about 1%, x along a and y in the plane of a and b). By those the crystal would be mechanically unstable, but such a fit can't show that it is. These numbers may be far off, and don't count as results.", "That fit includes the lower structure's stress, so its numbers aren't this crystal's."]}, "run_times": {"this_property": ["r²SCAN relaxation in a fixed cell for the elastic constants, 4 runs (18 atoms, 81 k-points): from 21 s (7 steps) to 28 s (9 steps) on 16 vCPUs (AMD EPYC), summing to 98 s."]}}